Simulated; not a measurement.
{"subject": "Segregation of Cu in place of Al to the coincidence interface of Al-terminated θ-CuAl2(001) with Ti(0001)", "series": ["Guests in place of Al at the coincidence interface of Al-terminated θ-CuAl2(001) with Ti(0001), in which the guest changes", "Cu in place of Al at the interfaces of CuAl2 (θ phase), in which the other material or the faces that meet changes"], "method": "Plane-wave PAW r²SCAN, at a cutoff of 450 eV, with no spin–orbit coupling, zero-point energy or entropy. The periodic cell has 150 sites and one guest for every 1.08 nm² of the interface, 8.5 Å from its images. Its size is fixed, and its second interface, whose atoms are held, is 12.4 Å away across the CuAl2. The learned potential PET-MAD proposed forms at the interface from 99 starts. r²SCAN relaxed 8 of those forms, mostly the likeliest to be lowest. The perfect crystal, in a cell of 96 sites, was searched likewise. A guest beside a vacancy wasn't tried, and a large one may lie lower there. Nor was it tried on the sites of the Ti or inside that, where it may lie lower. Relaxations ran to 0.015 eV/Å, looser than the program's default, on 4 k-points with a Gaussian smearing of 0.25 eV. Each energy is a single point on 26 k-points, at a smearing of 0.15 eV, with a search for lower electronic states, extrapolated to no smearing. In those the program solves a few k-points and interpolates to the rest, which isn't its default, and the search's trials take a coarser mesh. The other cells' meshes are about as dense. The other methods are such single points on r²SCAN's lowest structures, scaled to their own volume of CuAl2: PBEsol (360 eV, lengths × 1.0011) and RPBE (360 eV, lengths × 1.0199). Neighbours are an element's atoms up to 1.25 times as far as its nearest. A Bader charge is left out where the program warned that the basins are ill-defined. A segregation energy is a form's energy less that of the guest's lowest form in the perfect crystal, so a negative one means that the interface binds it. Whether the guest would dissolve or precipitate isn't tested.", "known_errors": "In our tests on 6 cases at interfaces, twice the area moved the lowest segregation energy by 0.04 eV on average (8% of the mean size, and at most 0.11 eV), and the change in the work of separation by 0.07 eV on average (8% of the mean size, and at most 0.18 eV). Harder searches on other potentials found a form over 0.05 eV lower, in the bulk or at the interface, in none of 20 random cases, and on the faces in 4 of 20. None of those tests had a compound wire or SiO2. ", "lab_check": "Too few measurements could be compared to pass or fail our segregation energies at interfaces. Against the only one, a loosely measured enthalpy at Al's interface with Al₂O₃, r²SCAN bound the guest too weakly, by 57% of the measured size.", "clean_interface": {"method": "r²SCAN", "surface_cells_of_wire_and_partner": [3, 15], "angle_between_their_shortest_lattice_vectors_deg": 15.0, "wire_strain_percent": 0, "partner_principal_strains_percent": [0.1, -3.6], "wire_thickness_A": 12.4, "partner_thickness_A": 9.3, "wire_atoms_in_a_full_layer": 18, "wire_atoms_added_at_the_interface": 0, "wires_outer_layers": [{"atoms": 18, "spacing_from_the_partners_first_layer_A": 2.48}], "pairs_across_the_interface": {"Al-Ti": {"shortest_A": 2.63, "within_3.37_A": {"pairs_per_nm2": 43.5, "mean_A": 2.87}}, "Cu-Ti": {"shortest_A": 2.8, "within_3.5_A": {"pairs_per_nm2": 5.6, "mean_A": 2.9}}}, "work_of_separation_J_m2": 3.29, "parted_face": "The faces keep the interface's own arrangement or number of atoms, so they aren't both perfect.", "work_of_adhesion_against_a_perfect_face_J_m2": 3.26, "work_of_parting_one_layer_within_the_wire_J_m2": 2.17, "partner": "Every layer of it has distorted, by 0.51 to 0.76 Å.", "doubts": ["Some of these results are doubtful; see the notes after them."], "found_by": "learned potentials' searches over translations and the number of the wire's formula units, with the lowest forms relaxed in r²SCAN. The orientation and termination were chosen, and the interface was kept sharp.", "notes_on_the_results": {"doubts": ["It has an electronic state 0.10 eV a cell below the one in which it was relaxed."]}}, "doubts": ["Some of these results are doubtful; see the notes after them."], "in_the_perfect_crystal": [{"form": "in place of Al", "r²SCAN": {"site_without_the_guest": {"neighbours": "4 Cu at a mean 2.56 Å and 11 Al at a mean 3.04 Å", "Voronoi_volume_A3": 15.6}, "guest_to_neighbours_A": {"Cu": [2.57, 2.57, 2.57, 2.57], "Al": [2.62, 2.72, 2.73, 3.05, 3.06, 3.06, 3.06, 3.12, 3.12, 3.21, 3.21]}, "guest_Voronoi_volume_A3": 15.1, "largest_move_of_the_host_A": 0.12, "guest_Bader_charge_e": -0.35, "guest_Hirshfeld_moment_muB": 0.0}, "PBEsol": {"guest_Hirshfeld_moment_muB": 0.0}, "RPBE": {"guest_Hirshfeld_moment_muB": 0.0}}], "at_the_interface": [{"form": "in place of Al, 1.1 Å from the plane", "such_places_per_nm2": 0.93, "r²SCAN": {"site_without_the_guest": {"neighbours": "2 Cu at a mean 2.60 Å, 4 Ti at a mean 2.96 Å and 7 Al at a mean 2.92 Å", "Voronoi_volume_A3": 16.0}, "guest_off_that_site_A": 0.67, "guest_to_neighbours_A": {"Al": [2.39, 2.45, 2.47, 2.73], "Ti": [2.55, 2.91, 2.93], "Cu": [2.55, 2.76]}, "guest_Voronoi_volume_A3": 14.4, "largest_move_of_the_host_A": 0.8, "guest_Bader_charge_e": -1.45, "guest_Hirshfeld_moment_muB": 0.02, "segregation_energy_eV": -0.43}, "PBEsol": {"guest_Hirshfeld_moment_muB": 0.0}, "RPBE": {"guest_Hirshfeld_moment_muB": 0.0}}, {"form": "in place of Al, 1.2 Å from the plane", "such_places_per_nm2": 0.93, "r²SCAN": {"site_without_the_guest": {"neighbours": "2 Cu at a mean 2.64 Å, 4 Ti at a mean 2.94 Å and 6 Al at a mean 2.87 Å", "Voronoi_volume_A3": 16.1}, "guest_to_neighbours_A": {"Al": [2.54, 2.56, 2.56, 2.62, 2.78], "Ti": [2.63, 3.01, 3.09, 3.26], "Cu": [2.64, 2.67]}, "guest_Voronoi_volume_A3": 15.2, "largest_move_of_the_host_A": 0.22, "guest_Hirshfeld_moment_muB": 0.01, "segregation_energy_eV": -0.37}}, {"form": "in place of Al, 1.0 Å from the plane (the tightest site)", "such_places_per_nm2": 0.93, "r²SCAN": {"site_without_the_guest": {"neighbours": "2 Cu at a mean 2.48 Å, 6 Al at a mean 2.84 Å and 4 Ti at a mean 2.75 Å", "Voronoi_volume_A3": 14.2}, "guest_to_neighbours_A": {"Cu": [2.46, 2.54], "Al": [2.49, 2.55, 2.59, 2.6, 2.85], "Ti": [2.64, 2.7, 2.73, 2.77]}, "guest_Voronoi_volume_A3": 13.1, "largest_move_of_the_host_A": 0.4, "guest_Hirshfeld_moment_muB": 0.0, "segregation_energy_eV": -0.37}}, {"form": "in place of Al, 0.8 Å from the plane", "such_places_per_nm2": 0.93, "r²SCAN": {"site_without_the_guest": {"neighbours": "2 Cu at a mean 2.56 Å, 4 Ti at a mean 2.84 Å and 6 Al at a mean 2.89 Å", "Voronoi_volume_A3": 15.6}, "guest_off_that_site_A": 0.31, "guest_to_neighbours_A": {"Cu": [2.44, 2.69], "Al": [2.49, 2.49, 2.53, 2.66, 2.7], "Ti": [2.72, 2.75, 2.78, 2.82]}, "guest_Voronoi_volume_A3": 13.4, "largest_move_of_the_host_A": 0.73, "guest_Hirshfeld_moment_muB": 0.01, "segregation_energy_eV": -0.32}}, {"form": "in place of Al, 3.9 Å from the plane", "such_places_per_nm2": 0.93, "r²SCAN": {"site_without_the_guest": {"neighbours": "4 Cu at a mean 2.56 Å and 11 Al at a mean 3.05 Å", "Voronoi_volume_A3": 15.7}, "guest_off_that_site_A": 0.67, "guest_to_neighbours_A": {"Cu": [2.52, 2.56, 2.56], "Al": [2.53, 2.55, 2.6, 2.6, 2.64, 2.85, 2.86]}, "guest_Voronoi_volume_A3": 14.1, "largest_move_of_the_host_A": 1.49, "guest_Bader_charge_e": -1.11, "guest_Hirshfeld_moment_muB": 0.0, "segregation_energy_eV": -0.28}}, {"form": "in place of Al, 1.3 Å from the plane", "such_places_per_nm2": 0.93, "r²SCAN": {"site_without_the_guest": {"neighbours": "2 Cu at a mean 2.60 Å, 3 Ti at a mean 2.81 Å and 6 Al at a mean 2.86 Å", "Voronoi_volume_A3": 16.1}, "guest_to_neighbours_A": {"Al": [2.52, 2.53, 2.6, 2.61, 2.89], "Ti": [2.61, 3.06, 3.08], "Cu": [2.67, 2.69, 3.24]}, "guest_Voronoi_volume_A3": 15.2, "largest_move_of_the_host_A": 0.37, "guest_Hirshfeld_moment_muB": 0.02, "segregation_energy_eV": -0.28}}, {"form": "in place of Al, 1.0 Å from the plane (the roomiest site)", "such_places_per_nm2": 0.93, "r²SCAN": {"site_without_the_guest": {"neighbours": "2 Cu at a mean 2.51 Å, 4 Al at a mean 2.81 Å and 4 Ti at a mean 2.92 Å", "Voronoi_volume_A3": 16.6}, "guest_off_that_site_A": 1.29, "guest_to_neighbours_A": {"Al": [2.35, 2.52, 2.52], "Cu": [2.4, 2.71], "Ti": [2.67, 2.74, 2.78, 2.86]}, "guest_Voronoi_volume_A3": 14.8, "largest_move_of_the_host_A": 0.72, "guest_Hirshfeld_moment_muB": 0.0, "segregation_energy_eV": -0.08}}], "lowest_form": {"segregation_energy_eV": {"r²SCAN": -0.43, "PBEsol": -0.29, "RPBE": -0.31}, "agreement": "The methods agree on the sign. In r²SCAN, PBEsol and RPBE the interface binds the guest. They span 0.14 eV, or 33% of the largest."}, "cohesion": {"method": "The cell is parted between its two materials by 13 Å of vacuum, with a dipole correction, and relaxed. The change in the work of separation is the guest's energy on the faces less that in its lowest form at the interface (Rice and Wang's measure), so a positive one strengthens it and a negative one embrittles it. This is ideal brittle parting, with no plasticity, and it matters only as far as the guest gathers there. r²SCAN relaxed 11 of the potential's forms on the faces. The two materials stay joined at the cell's second interface.", "lab_check": "This sort missed its lab check, of the sign of a guest's effect on adhesion. With the guest in the lowest form that counted on either face, r²SCAN (in some cases r²SCAN+rVV10) had the right sign in 12 of 13 cases where it lowers a measured adhesion, and in 6 of 11 where it raises one (3 of 11 before we found values on oxides' faces unsound, and stopped counting them). With the guest kept on the wire's face those were 9 of 13 and 9 of 11. Most of the measurements are loose, and a bare face can be far more reactive than a real one.", "doubts": ["Some of these results are doubtful; see the notes after them."], "with_the_guest_on_the_face_of_the_wire": {"form": "in place of Al, 2.4 Å beneath the outermost plane of the face of CuAl2", "r²SCAN": {"site_without_the_guest": {"neighbours": "4 Cu at a mean 2.58 Å and 11 Al at a mean 3.00 Å", "Voronoi_volume_A3": 15.1}, "guest_to_neighbours_A": {"Al": [2.53, 2.67, 2.7, 2.82, 2.86, 2.87, 2.9, 3.15, 3.16], "Cu": [2.57, 2.57, 2.72, 2.74]}, "guest_Voronoi_volume_A3": 14.5, "largest_move_of_the_host_A": 0.25, "guest_Hirshfeld_moment_muB": 0.0, "change_in_work_function_eV": 0.08, "segregation_energy_eV": -0.24}, "PBEsol": {"guest_Hirshfeld_moment_muB": 0.0}, "RPBE": {"guest_Hirshfeld_moment_muB": 0.0}, "change_in_work_of_separation_eV_per_guest": {"r²SCAN": 0.19, "PBEsol": 0.05, "RPBE": 0.07}, "at_this_coverage": {"r²SCAN": {"J_m2": 0.03, "percent_of_the_clean_work": 0.9}}, "agreement": "In r²SCAN and RPBE it raises the work of separation of the interface. In PBEsol the value is within 0.05 eV of zero. They span 0.14 eV, or 74% of the largest."}, "with_the_guest_on_the_face_of_the_other_material": {"form": "1.4 Å beyond the outermost plane of the face of Ti, with one Al site left empty on the other face", "r²SCAN": {"site_without_the_guest": {"neighbours": "2 Cu at a mean 2.46 Å and 6 Al at a mean 2.93 Å"}, "guest_to_neighbours_A": {"Ti": [2.35, 2.65, 2.75]}, "largest_move_of_the_host_A": 0.29, "guest_Hirshfeld_moment_muB": 0.09, "change_in_work_function_eV": -0.16}, "PBEsol": {"guest_Hirshfeld_moment_muB": 0.02}, "RPBE": {"guest_Hirshfeld_moment_muB": 0.05}, "change_in_work_of_separation_eV_per_guest": {"PBEsol": 0.61, "RPBE": 0.2}, "at_this_coverage": {"r²SCAN": {"J_m2": 0.08, "percent_of_the_clean_work": 2.5}}}, "notes_on_the_results": {"doubts": ["In r²SCAN, PBEsol and RPBE, on the faces, the cell without the guest is magnetic, and the guest can change its moments.", "The clean CuAl2 parts more easily within itself, so this isn't where the joint would break, and its own atoms may also gain by staying on the other face.", "So its faces are metastable, and the value of a guest that disturbs them is unsure by up to about 0.3 eV."]}}, "structure": {"about": "The lowest form at the interface, relaxed in r²SCAN, in Å, from the guest outwards. The interface is normal to z.", "cell": [[6.001, 6.001, 0.0], [-12.001, 6.001, 0.0], [-1.724, -0.366, 21.631]], "atoms": "Cu 0.00 0.00 0.00; Al -0.87 -2.18 0.44; Al -1.87 1.58 0.18; Al -0.73 0.48 -2.31; Ti 2.15 0.65 1.21; Cu 0.33 2.41 -0.79; Al 1.80 -2.03 0.22; Cu -2.52 -0.66 -0.93; Ti -0.72 0.89 2.67; Ti 0.67 -1.32 2.53; Al 1.17 -1.50 -2.31; Al 2.23 1.34 -2.09; Ti -2.83 -0.86 1.93; Cu 3.35 -0.64 -1.04; Ti 0.75 3.01 1.95; Cu 0.43 -3.69 -1.10; Al -1.74 -2.72 -2.30; Al 2.59 3.18 0.00; Cu 0.29 2.45 -3.39; Al -1.73 3.37 -2.18; Cu -2.72 -0.61 -3.42; Ti 0.70 -4.06 1.89; Al -3.65 1.45 -2.31; Al -4.55 0.42 0.06; Ti -3.67 1.77 2.27; Al 4.56 1.23 0.01; Ti -1.99 3.73 2.12; Al -0.55 4.72 0.01; Cu 3.24 -0.58 -3.47; Al 1.20 0.41 -4.62; Ti 1.86 1.66 4.15; Ti 3.23 -2.82 2.40; Al -0.68 -1.54 -4.65; Ti -1.57 -1.86 4.33; Cu 0.29 -3.60 -3.49; Ti 0.41 -0.38 5.11; Al -3.91 3.36 0.07; Al -1.78 1.47 -4.63; Ti 4.68 -0.36 2.17; Ti 3.95 2.29 2.44; Ti 2.99 -0.75 4.32; Ti -2.80 0.52 4.49; Ti -0.53 2.86 4.47; Al -4.67 -1.60 -2.17; Al 3.66 -4.07 -0.23; Ti 0.90 -3.04 4.48; Al 4.21 -2.65 -2.44; Al 5.31 -1.76 -0.04; Al 2.33 -4.64 -2.45; Al 2.32 -2.64 -4.70; Al 5.40 0.27 -2.38; Cu -2.68 5.41 -0.97; Al 2.30 3.35 -4.60; Ti -5.63 -0.43 2.49; Cu -5.80 2.27 -1.13; Cu 0.23 2.45 -5.84; Al 4.19 1.46 -4.65; Cu -2.75 -0.58 -5.82; Al -0.71 4.43 -4.66; Ti -4.29 -1.68 4.62; Ti -3.24 3.16 4.77; Al -4.77 0.34 -4.68; Cu 3.21 -0.57 -5.86; Ti -6.26 2.16 1.65; Al -3.69 3.33 -4.74; Cu 0.26 -3.60 -5.87; Ti -1.07 1.06 6.73; Ti -4.70 4.45 2.45; Cu -2.73 5.35 -3.49; Al -0.71 0.41 -6.93; Ti 5.23 0.77 4.63; Al -6.67 0.28 -2.34; Ti -5.43 1.58 4.36; Cu -5.74 2.37 -3.53; Al 7.23 0.14 0.01; Ti 5.43 -1.95 4.39; Al 5.30 -1.54 -4.72; Ti 1.85 -5.61 4.24; Al 1.18 -1.56 -7.04; Ti 2.32 0.14 6.98; Ti -0.12 -2.30 7.04; Ti 3.93 -4.10 4.81; Ti -2.62 -1.12 6.89; Al 2.21 1.44 -7.06; Ti 1.13 2.58 7.00; Ti 2.58 -2.54 6.72; Ti 3.73 2.27 6.30; Al -1.80 -2.73 -6.95; Al 4.20 -4.59 -4.71; Al 7.29 -1.64 -2.33; Ti -3.69 1.34 6.94; Ti -1.38 3.71 6.95; Al -1.83 3.32 -7.20; Al -3.74 1.34 -7.29; Ti 1.01 -4.70 6.80; Cu -2.72 5.35 -5.93; Ti 4.76 -1.05 6.92; Cu -5.73 2.37 -5.91; Al 4.18 -2.59 -7.02; Al -4.70 -1.61 -7.04; Al 7.21 0.31 -4.73; Cu -2.62 -0.82 -8.18; Cu 0.30 2.46 -8.33; Al 2.28 -4.59 -7.03; Ti -8.48 0.39 1.92; Al 5.23 0.38 -7.01; Ti -5.80 -0.23 6.58; Ti 0.24 -0.33 8.83; Ti -7.65 -0.70 4.41; Cu 3.17 -0.54 -8.26; Cu 0.21 -3.64 -8.27; Ti -4.68 4.65 6.45; Cu -0.75 0.35 -9.39; Ti -0.72 2.28 9.20; Ti -2.06 -2.67 8.94; Ti -6.20 2.43 6.93; Al -6.69 0.35 -7.00; Ti 3.12 -1.24 9.14; Ti -2.47 0.04 9.56; Ti 2.01 1.55 9.58; Ti -3.41 3.30 8.70; Al 2.54 -2.94 -9.20; Ti 5.00 0.86 8.72; Al 7.19 -1.53 -7.06; Ti -4.67 -1.58 8.99; Ti 1.07 -3.40 9.63; Al 1.70 1.25 -10.05; Cu -2.75 5.50 -8.36; Ti 3.78 -3.95 8.90; Al -1.62 -2.09 -10.10; Cu -5.90 2.45 -8.28; Al 0.90 -1.23 -10.46; Ti -5.24 1.15 9.19; Al -3.75 3.32 -9.39; Al -3.33 0.16 -10.21; Al -1.03 2.66 -10.44; Cu 1.86 3.75 -10.11; Ti -8.48 0.12 6.98; Al 4.97 0.65 -9.77; Cu 3.22 -0.73 -10.60; Al -6.09 -0.90 -9.26; Cu 0.36 -3.60 -10.63; Ti 5.84 -2.19 9.47; Al 5.28 -2.20 -10.20; Ti 7.68 -0.12 8.95; Cu -5.21 1.74 -10.48; Cu -2.22 4.82 -10.59; Al 4.43 -4.77 -10.22; Ti -7.42 -0.85 9.62; Al 7.79 0.42 -10.36"}, "notes_on_the_results": {"doubts": ["A form that counts at the interface moves three or more of the host's atoms by over 0.6 Å in this narrow cell, so its energy may depend on the coverage. ", "In r²SCAN, at the interface, the final single point has forces of up to 0.27 eV/Å, so the form may lie somewhat lower.", "In r²SCAN, at the interface, the cell without the guest is magnetic, which may be an artefact."]}, "run_times": ["relaxations with the learned potential PET-MAD, which propose the guest's sites, 3 runs (96 to 150 atoms): 45 to 362 s each on 16 vCPUs (AMD EPYC).", "r²SCAN relaxation, 16 runs (96 to 150 atoms): 84 to 1,068 s each on 8 vCPUs (AMD EPYC, Intel Xeon).", "r²SCAN single point, with a search for lower electronic states, in the DFT code, 2 runs (96 atoms): 331 to 375 s each on 8 vCPUs (AMD EPYC).", "PBEsol stresses of the perfect crystal, for its lattice, in the DFT code (6 atoms): 51 s on 16 vCPUs (AMD EPYC).", "PBEsol single point, with a search for lower electronic states, in the DFT code, 2 runs (96 atoms): 153 to 158 s each on 8 vCPUs (AMD EPYC).", "RPBE stresses of the perfect crystal, for its lattice, in the DFT code (6 atoms): 49 s on 16 vCPUs (AMD EPYC).", "RPBE single point, with a search for lower electronic states, in the DFT code, 2 runs (96 atoms): 137 to 138 s each on 8 vCPUs (AMD EPYC).", "r²SCAN single point, with a search for lower electronic states, in the DFT code (150 atoms): 2,812 s on 16 vCPUs (AMD EPYC).", "r²SCAN single point, with a search for lower electronic states, in the DFT code, 13 runs (150 atoms): 47 to 407 s each on one H200.", "PBEsol single point, with a search for lower electronic states, in the DFT code, 5 runs (150 atoms): 16 to 81 s each on one H200.", "PBEsol single point, with a search for lower electronic states, in the DFT code (150 atoms): 480 s on 16 vCPUs (AMD EPYC).", "RPBE single point, with a search for lower electronic states, in the DFT code, 5 runs (150 atoms): 29 to 129 s each on one H200.", "RPBE single point, with a search for lower electronic states, in the DFT code (150 atoms): 1,180 s on 16 vCPUs (Intel Xeon).", "r²SCAN relaxation (150 atoms): 1,210 s on 16 vCPUs (AMD EPYC).", "r²SCAN relaxation, 18 runs (150 atoms): 32 to 69 s each on one H200."]}